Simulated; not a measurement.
{"formula": "SrLa2Si6", "space_group": "P6/mmm", "property": "Bader charges", "method": {"name": "r²SCAN, with Bader's analysis of the density", "program": "our DFT code", "known_error": "In our tests on over 100 crystals, our DFT code's and VASP's mean charges of an element differed by 0.01 e in the median, and by about 0.3 e at most, in perchlorates, where our DFT code's match a calculation with all the electrons."}, "notes": ["A Bader charge is not an oxidation state: in a salt it's usually smaller, and in an alloy it also counts how the atoms share the space.", "Our own script averages the atoms' charges, and gives any maximum of the density on a bond between two like atoms of a non-metal or metalloid to those atoms.", "Electrons between the atoms, as in an electride, count as an atom's unless the density has a maximum there."], "structure": {"cell": {"a": 7.139, "c": 4.488}, "sites": [["Sr", "1a", 0, 0, 0], ["La", "2c", "1/3", "2/3", 0], ["Si", "6k", 0.3352, 0, 0.5]], "relaxed_in": "r²SCAN", "starting_structure": "a calculated one from the Alexandria database"}, "values": {"mean_charges_e": {"Sr": 1.32, "La": 1.41, "Si": -0.69}, "mean_basin_volumes_Å3": {"Sr": 18.4, "La": 23.0, "Si": 22.3}}, "ground_state": {"method": "r²SCAN", "program": "our DFT code", "energy_above_hull_meV_per_atom": 50, "magnetic_order": "none"}, "run_times": {"this_property": ["Our DFT code, r²SCAN single point with Bader charges (9 atoms, 539 k-points): 13 s on 4 vCPUs (AMD EPYC)."]}}